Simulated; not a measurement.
{"formula": "La2ZnSn", "space_group": "Fm-3m", "property": "optical response and colour of a metal", "method": {"name": "r²SCAN", "program": "dft", "known_error": "In our tests on 21 metals, its reflectance near 633 nm missed the measured one by 4 percentage points in the median, but by 19 to 28 in copper, TiN and AuAl₂, and in an earlier test by 38 in VN."}, "notes": ["The spectrum is that of independent particles, without local fields or spin–orbit coupling. The free electrons' damping isn't calculated, but taken as 0.1 eV. The transitions between bands are smeared by 0.1 eV, and their lifetimes, which would smooth peaks and dips, are left out.", "A reflectance is a flat surface's at normal incidence, and the colour is that of its mirror reflection in daylight. They and ε are means over polarisations. The film is free-standing and has that mean ε, and the sunlight is AM1.5G. The sphere is far smaller than the wavelength, and a value for a range is a mean over photon energy. The dip is the lowest clear local minimum from 390 to 750 nm, and its place is only rough.", "r²SCAN misplaces the f levels of La, so the transitions from or to them are unreliable.", "The lowest plasmon is taken as the first energy at which ε₁ rises through zero with an ε₂ under 2, or under 5 if that zero is sharp. The strongest peak of energy loss can lie far higher. Over 8 eV ε₁ often grazes zero, so the plasmon can be many eV wide, and another zero could have counted. Its energy hasn't been tested against measurement."], "structure": {"cell": {"a": 7.735}, "sites": [["La", "8c", 0.25, 0.25, 0.25], ["Zn", "4a", 0, 0, 0], ["Sn", "4b", 0.5, 0.5, 0.5]], "relaxed_in": "r²SCAN", "starting_structure": "a calculated one from the Alexandria database"}, "values": {"unscreened_plasma_energy_of_free_electrons_eV": 3.57, "lowest_plasmon_eV": 11.82, "interband_onset_eV": null, "reflectance_percent": {"450 nm": 57, "550 nm": 55, "633 nm": 52, "650 nm": 51}, "permittivity_at_633_nm": {"ε1": 2.7, "ε2": 20}, "dip_in_reflectance": {"wavelength_nm": 690, "reflectance_percent": 49}, "interband_ε2": {"0.5 eV": 25, "0.75 eV": 41, "1 eV": 32, "1.25 eV": 42, "1.5 eV": 19, "2 eV": 20, "3 eV": 11, "5 eV": 7.8}, "colour_CIELAB": {"L*": 79, "a*": -3, "b*": -3, "C*": 4}, "sunlight_absorbed_by_an_opaque_piece_percent": 43, "daylight_through_a_10_nm_film_percent": 21, "absorption_of_a_small_sphere_in_water_um2_per_um3": {"400 to 700 nm": 16, "700 to 1350 nm": 5.6}, "mean_interband_ε2_from_800_to_2500_nm": 34}, "ground_state": {"method": "r²SCAN", "program": "dft", "energy_above_hull_meV_per_atom": 101, "magnetic_order": "none"}, "notes_on_the_results": {"notes": ["The mean ε₁ first rises through zero at 0.47 eV, but with an ε₂ of 33 that is too damped to count as a plasmon. The lowest zero that is sharp, or has little loss, is the plasmon at 11.82 eV.", "Up to 8 eV, the mean ε₂ of the transitions between bands has local peaks of 42 at 0.7 eV, 45 at 1.2 eV and 8.5 at 5.2 eV. It is already over 1 at 0.3 eV, the lowest energy that is looked at, so no onset is given. A clear window, in which it stays under 1 just above the plasmon, is looked for only where the plasmon lies under 5 eV.", "Between 0.5 and 5 eV, a small sphere of it in water absorbs with its most prominent peak at 4.16 eV, where its cross-section for each volume is 76 μm² per μm³ and ε is −2.2 + 5.5i. The sphere's plasmon needs ε₁ near −3.5 and a small ε₂."]}, "run_times": {"this_property": ["r²SCAN single point with independent-particle optics (4 atoms, 8×8×8 k-mesh, 81 bands, k·p interpolation between the k-points): 27 s on 4 vCPUs (AMD EPYC)."]}}